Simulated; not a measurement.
{"formula": "Rb2TcI2Br4", "space_group": "C2/m", "property": "magnetic ordering temperature, exchange couplings and magnons", "method": {"name": "r²SCAN+rVV10 fit to collinear orders' energies, with a classical Monte Carlo", "program": "The DFT code and UppASD 6.0.2", "known_error": "On insulators in our tests, it came within a quarter of the measured ordering temperature for 8 of 17, and was mostly too high."}, "notes": ["The couplings are from the energies of collinear orders, with the relaxed crystal held. 14 runs were made, in cells of up to 36 atoms. The k-meshes have 9 to 18 points.", "The magnons are from linear spin-wave theory without anisotropy.", "The Curie–Weiss temperature is much rougher than an ordering temperature, and can have the wrong sign where couplings compete.", "A coupling's neighbours are the number of such pairs that an atom of its first site has, on average.", "With the same couplings, quantum spins S would have mean-field and Curie–Weiss temperatures (S + 1)/S times as large as these classical ones.", "The values leave out spin–orbit coupling.", "The remaining notes are on the crystal's structure and ground state.", "Without a U, the gap in r²SCAN+rVV10 of a compound with moments on an open d shell can be several times too narrow.", "With spin–orbit coupling a gap in r²SCAN+rVV10 is usually too narrow, so it needn't be nearer the real one than the gap without.", "r²SCAN+rVV10 can choose the wrong magnetic order, or give one to a crystal that really has none."], "structure": {"cell": {"a": 13.174, "b": 7.555, "c": 7.584, "beta": 124.99}, "sites": [["Rb", "4i", 0.2501, 0, 0.7644], ["Tc", "2a", 0, 0, 0], ["I", "4i", 0.2532, 0, 0.2779], ["Br", "8j", 0.0115, 0.2358, 0.7768]], "relaxed_in": "r²SCAN+rVV10", "starting_structure": "a calculated one from the Alexandria database"}, "values": {"neel_temperature_K": 29, "mean_field_temperature_K": 41, "curie_weiss_temperature_K": -71, "model_keeps_the_order": true, "magnon_bandwidth_meV": 9.7, "fastest_magnon_speed_km_per_s": 7.9, "slowest_magnon_speed_km_per_s": 3.7, "mean_spins_with_what_they_induce_μB": {"Tc": 3.0}, "chief_couplings": [{"pair": "Tc–Tc", "distance_Å": 7.55, "neighbours": 2, "spins": "parallel", "J_meV": -1.0}, {"pair": "Tc–Tc", "distance_Å": 7.59, "neighbours": 4, "spins": "opposed", "J_meV": -1.8}, {"pair": "Tc–Tc", "distance_Å": 7.59, "neighbours": 2, "spins": "parallel", "J_meV": -0.93}, {"pair": "Tc–Tc", "distance_Å": 7.61, "neighbours": 4, "spins": "opposed", "J_meV": -1.83}]}, "ground_state": {"method": "r²SCAN+rVV10", "program": "dft", "energy_above_hull_meV_per_atom": 9, "magnetic_order": "antiferromagnetic"}, "notes_on_the_results": {"notes": ["They are fitted to E = −Σ J e·e over pairs of unit vectors, so a positive J favours parallel spins. There are 4 couplings, out to 7.6 Å, which take in those of longer bonds. The fit misses the energies by 0.08 meV per spin, where those energies span 15 meV per spin.", "All of one atom's couplings add up to: Tc +10.7 meV. In such a sum each counts as positive where it favours this order. In the model, parallel spins lie 15 meV per spin above this order, with the structure held.", "In the model this order is stable against every small turn, so no spiral, canting or other order lies lower."]}, "run_times": {"this_property": ["r²SCAN+rVV10 single point, 14 runs (spin-polarised): from 4 s (18 atoms, 18 k-points) to 25 s (36 atoms, 12 k-points) on 16 vCPUs, summing to 3.7 min.", "UppASD, classical Heisenberg Monte Carlo temperature scan with the model's ground state and spin waves (2 spins and 12 couplings per cell, supercells of some thousands of spins): 29 s on 16 vCPUs (AMD EPYC).", "Together these used 67 vCPU-minutes."]}}